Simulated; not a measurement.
{"formula": "Rb2MoF6", "space_group": "P-3m1", "property": "Bader charges", "method": {"name": "r²SCAN+U (U = 2.7 eV on Mo), with Bader's analysis of the density", "program": "our DFT code", "known_error": "In our tests on over 100 crystals, our DFT code's and VASP's mean charges of an element differed by 0.01 e in the median, and by about 0.3 e at most, in perchlorates, where our DFT code's match a calculation with all the electrons."}, "notes": ["A Bader charge is not an oxidation state: in a salt it's usually smaller, and in an alloy it also counts how the atoms share the space.", "Our own script averages the atoms' charges, and gives any maximum of the density on a bond between two like atoms of a non-metal or metalloid to those atoms.", "The remaining notes are on the crystal's structure and ground state.", "The gap in r²SCAN+U may be too narrow, but a U on Mo or W can also open a gap in a crystal that is really a metal.", "r²SCAN+U can choose the wrong magnetic order, or give one to a crystal that really has none."], "caution": "The crystal's structure or ground state is in some doubt; see the notes after the results.", "structure": {"cell": {"a": 5.993, "c": 4.808}, "sites": [["Rb", "2d", "1/3", "2/3", 0.2972], ["Mo", "1a", 0, 0, 0], ["F", "6i", 0.1569, 0.8431, 0.7704]], "relaxed_in": "r²SCAN+U (U = 2.7 eV on Mo)", "starting_structure": "a calculated one, made by putting other elements into a structure from the Materials Project or the Crystallography Open Database and relaxing it with the learned potential PET-OMat"}, "values": {"mean_charges_e": {"Rb": 0.92, "Mo": 2.61, "F": -0.74}, "mean_basin_volumes_Å3": {"Rb": 24.3, "Mo": 10.2, "F": 15.1}}, "ground_state": {"method": "r²SCAN+U", "program": "our DFT code", "energy_above_hull_meV_per_atom": 0, "magnetic_order": "ferromagnetic", "kind_of_order_is_decided_in_this_method": false}, "notes_on_the_results": {"notes": ["The remaining notes are on the crystal's structure and ground state.", "The magnetic order is undecided, since the lowest states are too close to rank with confidence.", "The gap depends on the order: in r²SCAN+U and on the same k-points, another state, with opposed spins and no net moment, has a gap that is 0.14 eV wider."]}, "run_times": {"this_property": ["Our DFT code, r²SCAN+U single point with Bader charges (9 atoms, 384 k-points, spin-polarised): 41 s on 4 vCPUs (Intel Xeon)."]}}